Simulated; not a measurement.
{"formula": "RbCrPuO6", "space_group": "P2_1", "property": "magnetic ground state among collinear orders", "method": {"name": "r²SCAN+U (U = 1 eV on Cr and 1 eV on Pu)", "program": "dft", "known_error": "Our tests don't give its error for the magnetic order of a compound of Np or Pu, and it can choose the wrong order, or give one to a crystal that really has none."}, "notes": ["The moments are spins alone, and a site's is that within a sphere whose radius is about 0.4 of its atom's shortest bond.", "A label such as Pu2 counts that element's sites, in the structure's order.", "The values with spin–orbit coupling rest on a further run, with no atom moved and the spins started along c. All the others leave it out. A small change in an actinide's spin doesn't show that the coupling matters little.", "The moments on plutonium are the spins alone, without the orbital moment, which opposes the spin and is usually as large or larger. The real moments on plutonium, and their order, may be quite different, or they may vanish.", "With spin–orbit coupling a gap in r²SCAN+U is usually too narrow, so it needn't be nearer the real one than the gap without."], "caution": "Some of these results are doubtful; see the notes after them.", "structure": {"cell": {"a": 6.462, "b": 11.723, "c": 9.003, "beta": 98.44}, "sites": [["Rb", "2a", 0.0187, 0, 0.358], ["Rb", "2a", 0.0358, 0.557, 0.1543], ["Cr", "2a", 0.466, 0.1052, 0.6276], ["Cr", "2a", 0.4861, 0.5557, 0.8493], ["Pu", "2a", 0.4189, 0.3039, 0.9401], ["Pu", "2a", 0.4724, 0.8294, 0.6542], ["O", "2a", 0.1794, 0.2908, 0.8126], ["O", "2a", 0.2525, 0.8201, 0.511], ["O", "2a", 0.2906, 0.0197, 0.6823], ["O", "2a", 0.3017, 0.3375, 0.1984], ["O", "2a", 0.3154, 0.5045, 0.9508], ["O", "2a", 0.3259, 0.1248, 0.0444], ["O", "2a", 0.3437, 0.8202, 0.9249], ["O", "2a", 0.3594, 0.1878, 0.489], ["O", "2a", 0.3651, 0.5147, 0.4263], ["O", "2a", 0.3672, 0.6392, 0.7188], ["O", "2a", 0.4207, 0.9422, 0.2226], ["O", "2a", 0.4216, 0.6808, 0.2291]], "relaxed_in": "r²SCAN+U (U = 1 eV on Cr and 1 eV on Pu)", "starting_structure": "a calculated one from the Alexandria database"}, "values": {"magnetic_order": "antiferromagnetic", "kind_of_order_is_decided_in_this_method": false, "net_moment_μB_per_formula_unit": 0.0, "site_moments_μB": {"Pu2": [2.4, -2.4], "Pu1": [2.41, -2.41], "O2": [0.15, -0.15], "O7": [0.13, -0.13], "O4": [0.12, -0.12], "O1": [0.14, -0.14]}, "with_spin_orbit": {"sizes_of_spin_moments_μB": {"Pu": 2.27}}, "without_it_on_the_same_k_points": {"sizes_of_spin_moments_μB": {"Pu": 2.41}}}, "ground_state": {"method": "r²SCAN+U", "program": "dft", "energy_above_hull_meV_per_atom": 41}, "notes_on_the_results": {"notes": ["As its structure relaxed, its spins took another pattern, or gathered on other atoms, than in any order that was first compared. In most such crystals with a gap, another of our runs found a state with parallel spins that lay nearly as low, or lower. So its lead over parallel spins may not measure their coupling, and the kind of order isn't decided.", "By their coarse meshes of k-points, the list's energies can be several meV off.", "The crystal's relaxation began in space group C2 with 9 atoms in the primitive cell, and didn't keep that symmetry.", "Spins are opposed in all of the Pu1–Pu2 pairs at 3.63 Å. The spins form (011) layers 1.3 to 2.7 Å apart, two up and two down.", "This is the lowest state found from 22 collinear starts. The list's distances and energies, per Pu, are from rougher runs with fewer k-points, on one structure from earlier in the search, far from the final one. The order that ends lowest has 3/4 of Pu–Pu at 5.46 Å opposed. With the two compared states relaxed and with the full k-points, this state lies 1852 meV per Pu below parallel spins. The list leaves out further states, from +11.4 up.", "This order ends lower than any in the list, after a relaxation that strains the crystal by up to 22.7% and shifts atoms by up to 1.43 Å.", "A start with parallel spins that is relaxed from this order's structure ends 0.9 meV per Pu above it. So the larger difference holds a change of structure, and isn't only a coupling of the spins.", "The electrons with a U may settle in several states, and this is the lowest that a search found in this cell. The orbitals with a U have less symmetry than the starting structure, and the atoms were free to follow. An order of f orbitals can distort a crystal far more here than it really does.", "The ground state's band edges weren't searched for again with spin–orbit coupling, so its gap with that may be too wide."]}}